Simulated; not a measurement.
{"formula": "Cs3KTe4", "space_group": "Immm", "property": "spin–orbit splittings at the band edges", "method": {"name": "r²SCAN with spin–orbit coupling", "program": "dft", "known_error": "In our tests on 11 semiconductors with no atom heavier than tellurium, r²SCAN's split-off energies were typically 5% under the measured ones (in Carrier and Wei, arXiv:cond-mat/0403409), while its gaps are usually too narrow, and its spin splittings have had only one test against measurement (Sakano et al., arXiv:1205.3005)."}, "notes": ["The bands, and so the gap, were made self-consistent with spin–orbit coupling, with no atom moved.", "The crystal has an inversion, which with time reversal keeps every level twofold, so no band's spins are split.", "Coordinates of k are in the reciprocal axes of the conventional cell.", "The remaining notes are on the crystal's structure and ground state.", "Without spin–orbit coupling, a narrow gap in r²SCAN+rVV10 of a compound of Sb, Te, Hg or Tl can be too wide as well as too narrow."], "caution": "Some of these results are doubtful; see the notes after them.", "structure": {"cell": {"a": 5.527, "b": 6.967, "c": 21.169}, "sites": [["Cs", "2a", 0, 0, 0], ["Cs", "4j", 0.5, 0, 0.2942], ["K", "2c", 0.5, 0.5, 0], ["Te", "8l", 0, 0.3013, 0.3758]], "relaxed_in": "r²SCAN+rVV10", "starting_structure": "a calculated one from the Alexandria database"}, "values": {"r²SCAN_gap_without_the_coupling_eV": 0.69, "r²SCAN_gap_with_the_coupling_eV": 0.59, "valence_top_at": "Γ", "conduction_bottom_at": "near k = (0, 0.5, 0)", "valence_spin_splitting_meV": 0, "valence_spin_splitting_coefficient_α_eV_Å": 0, "conduction_spin_splitting_meV": 0, "conduction_spin_splitting_coefficient_α_eV_Å": 0}, "ground_state": {"method": "r²SCAN+rVV10", "program": "dft", "energy_above_hull_meV_per_atom": 97, "magnetic_order": "none"}, "notes_on_the_results": {"notes": ["Without the coupling, the valence edge at Γ has three levels within 314 meV. With it, the second pair of levels there lies 137 meV lower than the first, and the third 595 meV lower. The closest fit to one threefold level has a split-off energy of 480 meV. That doesn't count as a value, since levels so far apart may be unrelated, and fit by chance.", "Without the coupling, the conduction edge isn't a threefold level that lies clear of the other bands, so it gets no split-off energy."]}, "run_times": {"this_property": ["r²SCAN single point, 2 runs (8 atoms): 11 s (32 k-points) and 19 s (144 k-points) on 4 vCPUs (Intel Xeon).", "r²SCAN single point with band energies (8 atoms, 64 k-points, bands at 60 k-points): 13 s on 16 vCPUs (Intel Xeon).", "r²SCAN single point with band energies (8 atoms, 64 k-points, bands at 12 k-points): 27 s on 4 vCPUs (Intel Xeon).", "r²SCAN+SOC single point with band energies (8 atoms, 36 k-points, with a search for the band edges over many further k-points): 9 s on 16 vCPUs (AMD EPYC).", "Together these used 9.7 vCPU-minutes."]}}